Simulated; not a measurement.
{"formula": "BaZn2Al2", "space_group": "I4/mmm", "property": "phonon spectrum", "method": {"name": "harmonic phonons by finite displacements in r²SCAN", "program": "The DFT code for the forces and phonopy 4.13 for the interpolation, with our own scripts for the force constants and sums", "known_error": "In our tests on crystals that r²SCAN makes metals without moments, the entropy at 298 K was typically 2% from the measured one and at worst 13% too low (13 crystals), the highest optical frequency at Γ, without any longitudinal shift, typically 4% and at worst 14% (14), and the zone's boundary wasn't tested."}, "notes": ["The force constants are from frozen waves at 10 distinct wavevectors, on a superlattice that is at least 12 Å across.", "The electrons are smeared by 0.15 eV, which weakens any anomaly that comes from the Fermi surface.", "The sums over the modes are given whether or not the crystal survives to each temperature, and leave out anharmonicity, thermal expansion and the electrons' part.", "The k-points can move a metal's low modes far: in our tests a denser mesh raised one by half in one metal, and made a large imaginary one real in another.", "An instability that the Fermi surface causes between the calculated wavevectors could be missed, as could a weak one to a uniform strain.", "The Debye temperature is that of a Debye spectrum with the same mean frequency, and can lie far from the usual one, which rests on the sound waves.", "The dispersion's lines are in the reciprocal axes of the conventional cell, and run from Γ up to the wave that doubles the primitive cell. A point with * is interpolated, which is least sure for the lowest branches, and can make a real mode imaginary.", "Wavevectors q are in the reciprocal axes of the conventional cell."], "values": {"has_imaginary_modes": false, "highest_frequency_cm-1": 231, "optical_frequencies_at_gamma_cm-1": [109, 109, 114, 124, 124, 133, 204, 208, 208, 222, 223, 223], "frequencies_at_zone_boundary_cm-1": {"q = (1/2, 1/2, 0)": [61, 66, 81, 87, 100, 126, 130, 143, 148, 195, 195, 206, 214, 225, 228], "q = (1/2, 0, 1/2)": [63, 86, 87, 87, 92, 102, 127, 129, 138, 207, 211, 228, 229, 230, 230], "q = (0, 0, 1)": [74, 74, 90, 93, 93, 93, 114, 114, 133, 201, 208, 208, 219, 223, 223]}, "dispersion_cm-1": {"(ζ, 0, 0)": {"ζ = 0": [0, 0, 0, 109, 109, 114, 124, 124, 133, 204, 208, 208, 222, 223, 223], "ζ = 1/4*": [48, 57, 79, 100, 104, 104, 115, 123, 141, 197, 217, 220, 221, 228, 228], "ζ = 1/2": [66, 78, 82, 95, 99, 100, 125, 129, 138, 208, 210, 229, 229, 230, 230], "ζ = 3/4*": [57, 72, 78, 97, 105, 105, 120, 130, 135, 195, 218, 218, 220, 228, 228], "ζ = 1": [74, 74, 90, 93, 93, 93, 114, 114, 133, 201, 208, 208, 219, 223, 223]}, "(ζ, ζ, 0)": {"ζ = 0": [0, 0, 0, 109, 109, 114, 124, 124, 133, 204, 208, 208, 222, 223, 223], "ζ = 1/8*": [37, 41, 59, 104, 108, 113, 113, 126, 138, 195, 214, 217, 223, 224, 225], "ζ = 1/4": [64, 70, 84, 92, 101, 117, 123, 129, 133, 191, 220, 221, 222, 223, 229], "ζ = 3/8*": [66, 71, 78, 95, 101, 123, 130, 136, 140, 193, 206, 212, 219, 225, 229], "ζ = 1/2": [61, 66, 81, 87, 100, 126, 130, 143, 148, 195, 195, 206, 214, 225, 228]}, "(0, 0, ζ)": {"ζ = 0": [0, 0, 0, 109, 109, 114, 124, 124, 133, 204, 208, 208, 222, 223, 223], "ζ = 1/4*": [24, 24, 28, 108, 108, 114, 122, 122, 133, 204, 208, 208, 221, 223, 223], "ζ = 1/2": [46, 46, 54, 105, 105, 111, 118, 118, 132, 202, 208, 208, 220, 223, 223], "ζ = 3/4*": [65, 65, 75, 99, 99, 103, 115, 115, 133, 201, 208, 208, 220, 223, 223], "ζ = 1": [74, 74, 90, 93, 93, 93, 114, 114, 133, 201, 208, 208, 219, 223, 223]}}, "density_of_states": {"bin_width_cm-1": 20, "percent_of_modes": [0, 1, 6, 9, 11, 17, 15, 2, 0, 5, 13, 22]}, "mean_frequency_cm-1": 147, "mean_frequency_by_element_cm-1": {"Ba": 94, "Zn": 122, "Al": 199}, "debye_temperature_of_the_mean_frequency_K": 283, "widest_gap_cm-1": 42, "branch_groups": [{"branches": 9, "range_cm-1": [0, 148], "kinetic_energy_percent": {"Zn": 58, "Ba": 33}}, {"branches": 6, "range_cm-1": [190, 231], "kinetic_energy_percent": {"Al": 86, "Zn": 14}}], "zero_point_energy_meV_per_atom": 27.4, "vibrational_free_energy_meV_per_atom": {"50 K": 27, "100 K": 22, "200 K": 1, "298 K": -32, "600 K": -176, "1000 K": -426}, "vibrational_entropy_J_per_K_mol_atoms": {"50 K": 4.3, "100 K": 13.3, "200 K": 27.3, "298 K": 36.5, "600 K": 53.5, "1000 K": 66.2}, "isochoric_heat_capacity_J_per_K_mol_atoms": {"50 K": 8.6, "100 K": 17.2, "200 K": 22.5, "298 K": 23.8, "600 K": 24.6, "1000 K": 24.8}, "isochoric_specific_heat_at_298_K_J_per_g_K": 0.369, "mean_on_site_force_constant_N_per_m": {"Ba": 79, "Zn": 66, "Al": 67}, "rms_displacement_along_one_axis_at_298_K_Å": {"Ba": 0.092, "Zn": 0.11, "Al": 0.108}, "rms_displacement_along_one_axis_at_0_K_Å": {"Ba": 0.038, "Zn": 0.05, "Al": 0.06}, "rms_displacement_by_axis_at_298_K_Å": {"Ba": {"c": 0.092, "perpendicular to c": 0.091}, "Zn": {"c": 0.128, "perpendicular to c": 0.1}, "Al": {"c": 0.099, "perpendicular to c": 0.112}}}, "structure": {"cell": {"a": 4.362, "c": 11.664}, "sites": [["Ba", "2a", 0, 0, 0], ["Zn", "4e", 0, 0, 0.3798], ["Al", "4d", 0, 0.5, 0.25]], "relaxed_in": "r²SCAN", "starting_structure": "a calculated one from the Open Quantum Materials Database"}, "ground_state": {"method": "r²SCAN", "program": "dft", "energy_above_hull_meV_per_atom": 3, "magnetic_order": "none"}, "notes_on_the_results": {"notes": ["The zone's boundary is listed only where a wave doubles the cell. The softest mode there has 73% of its kinetic energy on Zn and 27% on Al."]}, "run_times": {"this_property": ["r²SCAN single point (5 atoms, 1,024 k-points): 22 s on 4 vCPUs (Intel Xeon).", "r²SCAN single point, 35 runs: from 12 s (5 atoms, 1,024 k-points) to 3.8 min (20 atoms, 256 k-points) on 16 vCPUs (Intel Xeon), summing to 42 min.", "phonopy, phonon spectrum and thermal properties from given force constants (5 atoms): 2 s on 4 vCPUs (AMD EPYC).", "phonopy, phonon density of states from given force constants (5 atoms): 2 s on 4 vCPUs (AMD EPYC).", "phonopy, phonon dispersion from given force constants (5 atoms): 2 s on 4 vCPUs (AMD EPYC).", "Together these used 11 vCPU-hours."]}}